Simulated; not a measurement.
{"formula": "CaSmCuO3Cl", "space_group": "P4/nmm", "property": "altermagnetism and spin splitting", "method": {"name": "r²SCAN+U (U = 3 eV on Cu)", "program": "our DFT code", "known_error": "Its classing of a given order agreed with a second analysis for all 137 antiferromagnets in our tests, so it is as sure as the calculated order and structure."}, "notes": ["In the calculated order, spins are opposed in all of the Cu–Cu pairs at 3.89 Å and in none at 5.51 Å. The real crystal's pattern can be another.", "The class leaves out the moments of the 4f electrons that are held in the core, and so holds only while those have no order of their own.", "The remaining notes are on the crystal's structure and ground state.", "Sm is calculated as trivalent, with its 4f electrons held in the core, so their moment and levels are left out. Its PAW file is pslibrary's, regenerated with an added f projector that was set by agreement with VASP.", "Sm's empty 4f level may really lie below the conduction band, and narrow the gap.", "In our tests on ten oxides and oxychlorides of divalent Cu, the gap in r²SCAN with a U missed measured ones by 0.4 eV on average, and was from 1.0 too narrow to 0.4 too wide.", "r²SCAN+U can choose the wrong magnetic order, or give one to a crystal that really has none."], "structure": {"origin_choice": 2, "cell": {"a": 3.894, "c": 13.479}, "sites": [["Ca", "2c", 0.25, 0.25, 0.3369], ["Sm", "2c", 0.25, 0.25, 0.0894], ["Cu", "2c", 0.25, 0.25, 0.7769], ["O", "2a", 0.75, 0.25, 0], ["O", "4f", 0.75, 0.25, 0.2244], ["Cl", "2c", 0.25, 0.25, 0.576]], "relaxed_in": "r²SCAN+U (U = 3 eV on Cu)", "starting_structure": "a calculated one from the Materials Project"}, "values": {"is_altermagnet_without_4f_moments": false, "largest_spin_moment_within_a_sphere_without_4f_moments_μB": 0.58}, "ground_state": {"method": "r²SCAN+U", "program": "our DFT code", "energy_above_hull_meV_per_atom": 0, "magnetic_order_without_4f_moments": "antiferromagnetic"}, "notes_on_the_results": {"notes": ["It isn't an altermagnet, since a translation takes one spin's atoms to the other's, which makes the two spins' bands the same at every k-point. None of the orders that were searched is one."]}}